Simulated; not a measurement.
{"formula": "Y6AsTe3S2", "space_group": "C2/m", "property": "orbital make-up of the electronic states", "method": {"name": "r²SCAN+rVV10, with Löwdin's projections of the states", "program": "our DFT code", "known_error": "In our tests on 61 crystals, our DFT code and VASP agreed within 0.05 eV on a centre and 1 point on a share nine times in ten, but another choice of orbitals often changes a share by 10 to 60% of itself, and typically moves a centre by 0.1 eV, or by 0.3 for an early metal's d and 0.7 for a metal's p."}, "notes": ["Our DFT code projects the states on free atoms' orbitals, made orthogonal by Löwdin's method, and our own script averages over energy, so counts and shares are approximate.", "A shell's centre is the mean energy of the middle 80% of its filled states, over all its element's atoms, and its marks are the means around their 10% and 90% points. Its count includes its share of the bonds, so a formally empty shell has one too.", "Energies are from the Fermi level, and states are counted down to −17 eV. A shell may have gaps between its marks, so its centre is a mean and needn't be a level. Weight in a distant band can pull a mark far out, and the centre too.", "Densities of states are of both spins, and are converged to about 5%, except beside narrow peaks and in dips. Those at the Fermi level are averaged over about 0.1 eV, so beside a steep edge they take in its tail.", "The rest of the states lies in shells that aren't named, such as most elements' outer s, or in no orbital, as between the atoms. Most metals' empty p shells aren't projected on, so their neighbours' counts and shares take in part of that weight.", "The d shell of Y is wide enough to take in part of the neighbours' states, so its weight in the filled states and at the Fermi level can be too high.", "These states are calculated without spin–orbit coupling, which would split Te 5p."], "values": {"filled_shells": {"Y 4d": {"electrons_per_atom": 2.2, "centre_eV": null, "lower_mark_eV": null, "upper_mark_eV": -0.3}, "As 4s": {"electrons_per_atom": 1.5, "centre_eV": -11.59, "lower_mark_eV": -11.6, "upper_mark_eV": -11.2}, "As 4p": {"electrons_per_atom": 3.9, "centre_eV": -3.51, "lower_mark_eV": -4.8, "upper_mark_eV": -2.8}, "Te 5s": {"electrons_per_atom": 1.6, "centre_eV": -12.49, "lower_mark_eV": -12.9, "upper_mark_eV": -11.9}, "Te 5p": {"electrons_per_atom": 4.6, "centre_eV": -4.07, "lower_mark_eV": -5.5, "upper_mark_eV": -2.7}, "S 3p": {"electrons_per_atom": 4.6, "centre_eV": -5.56, "lower_mark_eV": -6.2, "upper_mark_eV": -4.4}}, "states_at_the_fermi_level_per_eV_per_atom": 0.31, "mean_states_per_eV_per_atom_in_ranges_from_the_fermi_level": {"−1.5 to 0 eV": 0.27, "−0.3 to 0 eV": 0.37, "0 to 0.3 eV": 0.27, "0 to 1.5 eV": 0.54}, "shares_at_the_fermi_level_percent": {"Y 4d": 84, "Te 5p": 5, "S 3p": 2, "As 4p": 1, "the rest": 7}, "states_at_the_fermi_level_per_eV_per_atom_of_its_element": {"Y 4d": 0.53, "As 4s": 0.004, "As 4p": 0.056, "Te 5s": 0.005, "Te 5p": 0.068, "S 3p": 0.036}}, "structure": {"cell": {"a": 7.105, "b": 12.31, "c": 7.363, "beta": 108.79}, "sites": [["Y", "4i", 0.2688, 0, 0.7925], ["Y", "8j", 0.2385, 0.169, 0.2088], ["As", "2a", 0, 0, 0], ["Te", "2d", 0, 0.5, 0.5], ["Te", "4h", 0, 0.1652, 0.5], ["S", "4g", 0, 0.3331, 0]], "relaxed_in": "r²SCAN+rVV10", "starting_structure": "a calculated one from the Alexandria database"}, "ground_state": {"method": "r²SCAN+rVV10", "program": "our DFT code", "energy_above_hull_meV_per_atom": 31, "magnetic_order": "none"}, "notes_on_the_results": {"notes": ["Part of Y 4d lies far down, among the s bands, which pull its lower mark down to −9.7 eV, and can pull its centre too, which comes out at −3.48 eV, so neither is given as a value.", "Within 1.5 eV of the Fermi level the density of states, per eV and atom and averaged over about 0.1 eV, is highest (0.92) at the upper end of that range. Within 1.5 eV of the Fermi level it is lowest (0.067) at the lower end of that range."]}, "run_times": {"this_property": ["Our DFT code, r²SCAN+rVV10 single point with density of states (12 atoms, 180 k-points, 1,210-point k-mesh for the density of states): 46 s on 16 vCPUs (AMD EPYC)."]}}